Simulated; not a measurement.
{"formula": "Ca3Mg2Ag3", "space_group": "P6_3/mcm", "property": "electric field gradients and quadrupole couplings", "method": {"name": "r²SCAN", "program": "dft", "known_error": "In our tests on 74 crystals, 83 quadrupole couplings of various elements lay typically 10% from the measured ones, and within 25% four times in five, though small ones can be far off."}, "notes": ["The gradients are for atoms at rest. Vzz is the tensor's principal value of largest size. A coupling is the size of eQVzz/h, for the isotope's tabulated quadrupole moment Q (Stone, IAEA, INDC(NDS)-0833, 2021)."], "caution": "Some of these results are doubtful; see the notes after them.", "values": {"sites": {"Ca": {"Vzz_1e21_V_per_m2": -0.91, "asymmetry": 0.4, "isotope": "43Ca", "quadrupole_coupling_size_MHz": 0.901, "highest_NQR_line_MHz": 0.19}, "Mg": {"Vzz_1e21_V_per_m2": -0.29, "asymmetry": 0.0, "Vzz_axis": "along c (towards a neighbouring Mg)", "isotope": "25Mg", "quadrupole_coupling_size_MHz": 1.39, "highest_NQR_line_MHz": 0.418}, "Ag": {"Vzz_1e21_V_per_m2": 8.86, "asymmetry": 0.05}}}, "structure": {"cell": {"a": 8.759, "c": 6.028}, "sites": [["Ca", "6g", 0.2649, 0, 0.25], ["Mg", "4d", "1/3", "2/3", 0], ["Ag", "6g", 0.5975, 0, 0.25]], "relaxed_in": "r²SCAN", "starting_structure": "a calculated one from the Alexandria database"}, "ground_state": {"method": "r²SCAN", "program": "dft", "energy_above_hull_meV_per_atom": 27, "magnetic_order": "none"}, "notes_on_the_results": {"notes": ["At Mg, a coarser mesh of k-points changes the gradient by 21%.", "At Ca and Ag, a coarser mesh of k-points may change the gradient by up to a quarter, or by 0.04 × 10²¹ V/m² where it is small."]}, "run_times": {"this_property": ["r²SCAN single point with electric field gradients (16 atoms, 704 k-points): 18 s on 16 vCPUs (AMD EPYC).", "r²SCAN single point with electric field gradients (16 atoms, 288 k-points): 27 s on 4 vCPUs (AMD EPYC).", "Together these used 6.6 vCPU-minutes."]}}